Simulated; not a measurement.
{"formula": "Ba3CuTc2O9", "space_group": "C2/m", "property": "band gap", "method": {"name": "HSE06, without phonons or spin–orbit coupling", "program": "dft", "known_error": "In our tests on 44 magnetic insulators of 3d metals, HSE06 missed the measured gap, mostly an edge of absorption, by 0.7 eV on average, and was usually too wide."}, "notes": ["Whether the gap is direct is judged in the zone of the magnetic cell, which is twice as large as the crystal's primitive cell and folds its bands.", "An atomic sphere holds only a third to three quarters of a 4d or 5d ion's spin.", "The remaining notes are on the crystal's structure and ground state.", "r²SCAN binds monovalent Cu in oxides too weakly against divalent Cu and the metal, by about 0.1 eV for each Cu atom in our test against measurement. So it makes Cu₂O unstable against CuO and Cu, though the real one is stable.", "Without a U, r²SCAN can turn an insulating oxide or halide with moments into a metal.", "r²SCAN can give a metal moments that are too large, or that the real one lacks, and can choose the wrong order."], "caution": "Some of these results are doubtful; see the notes after them.", "values": {"band_gap_eV": 0.93, "gap_type": "direct", "least_direct_gap_eV": 0.93, "sizes_of_the_largest_moments_within_atomic_spheres_μB": {"Tc": 1.0, "Cu": 0.78, "O": 0.18}}, "structure": {"cell": {"a": 10.072, "b": 5.624, "c": 7.048, "beta": 93}, "sites": [["Ba", "2a", 0, 0, 0], ["Ba", "4i", 0.3326, 0, 0.6645], ["Cu", "2c", 0, 0, 0.5], ["Tc", "4i", 0.3363, 0, 0.1709], ["O", "2b", 0, 0.5, 0], ["O", "4e", 0.25, 0.25, 0], ["O", "4i", 0.187, 0, 0.3194], ["O", "8j", 0.0778, 0.2566, 0.6834]], "relaxed_in": "r²SCAN", "starting_structure": "a calculated one from the Alexandria database"}, "ground_state": {"method": "r²SCAN", "program": "dft", "energy_above_hull_meV_per_atom": 17, "band_gap_eV": 0.0, "magnetic_order": "antiferromagnetic", "kind_of_order_is_decided_in_this_method": false}, "notes_on_the_results": {"notes": ["HSE06's state is the lower of two that were found with the d or f orbitals filled differently, by 5 meV per atom.", "HSE06 can hold up moments and open a false gap in a compound of a 4d or 5d metal that is really a metal, as many ruthenates and molybdates are.", "The structure was relaxed as a metal's, since r²SCAN leaves it no gap.", "The remaining notes are on the crystal's structure and ground state.", "The crystal's relaxation began in space group P-3m1 with 15 atoms in the primitive cell, and didn't keep that symmetry.", "The magnetic order is undecided, since the states that were compared may fill their orbitals differently.", "Against the structure on which the magnetic orders were first compared, the lowest one's relaxation strains the crystal by up to 3.6% and shifts atoms by up to 0.13 Å."]}, "run_times": {"this_property": ["HSE06 single point with band energies, 3 runs (30 atoms, 45 k-points, spin-polarised): from 78 s to 2.4 min (both of those: bands at 12 k-points) on 32 vCPUs (AMD EPYC), summing to 5.4 min.", "PBEsol+U single point, 6 runs (30 atoms, 9 k-points, spin-polarised): 9 to 17 s each on 4 vCPUs, summing to 68 s.", "PBEsol+U search for the lowest filling of the orbitals (30 atoms, 9 k-points, spin-polarised, light settings): 2.4 min on 4 vCPUs (AMD EPYC).", "Together these used 3.1 vCPU-hours."]}}